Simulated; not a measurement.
{"formula": "ScHf2Al2", "space_group": "P4/mbm", "property": "orbital make-up of the electronic states", "method": {"name": "r²SCAN, with Löwdin's projections of the states", "program": "our DFT code", "known_error": "In our tests on 61 crystals, our DFT code and VASP agreed within 0.05 eV on a centre and 1 point on a share nine times in ten, but another choice of orbitals often changes a share by 10 to 60% of itself, and typically moves a centre by 0.1 eV, or by 0.3 for an early metal's d and 0.7 for a metal's p."}, "notes": ["Our DFT code projects the states on free atoms' orbitals, made orthogonal by Löwdin's method, and our own script averages over energy, so counts and shares are approximate.", "A shell's centre is the mean energy of the middle 80% of its filled states, over all its element's atoms, and its marks are the means around their 10% and 90% points. Its count includes its share of the bonds, so a formally empty shell has one too.", "Energies are from the Fermi level, and states are counted down to −17 eV. A shell may have gaps between its marks, so its centre is a mean and needn't be a level. Weight in a distant band can pull a mark far out, and the centre too.", "Densities of states are of both spins, and are converged to about 5%, except beside narrow peaks and in dips. Those at the Fermi level are averaged over about 0.1 eV, so beside a steep edge they take in its tail.", "The rest of the states lies in shells that aren't named, such as most elements' outer s, or in no orbital, as between the atoms. Most metals' empty p shells aren't projected on, so their neighbours' counts and shares take in part of that weight.", "The d shell of Sc is wide enough to take in part of the neighbours' states, so its weight in the filled states and at the Fermi level can be too high.", "These states are calculated without spin–orbit coupling, which would split Hf 5d."], "caution": "The crystal's structure or ground state is in some doubt; see the notes after the results.", "values": {"filled_shells": {"Sc 3d": {"electrons_per_atom": 1.7, "centre_eV": -1.03, "lower_mark_eV": -3.5, "upper_mark_eV": -0.1}, "Hf 5d": {"electrons_per_atom": 3.2, "centre_eV": -1.55, "lower_mark_eV": -4.5, "upper_mark_eV": -0.3}, "Al 3p": {"electrons_per_atom": 2.4, "centre_eV": -2.42, "lower_mark_eV": -5.6, "upper_mark_eV": -0.8}}, "states_at_the_fermi_level_per_eV_per_atom": 0.88, "mean_states_per_eV_per_atom_in_ranges_from_the_fermi_level": {"−1.5 to 0 eV": 0.93, "−0.3 to 0 eV": 0.99, "0 to 0.3 eV": 0.86, "0 to 1.5 eV": 0.62}, "shares_at_the_fermi_level_percent": {"Hf 5d": 53, "Sc 3d": 30, "Al 3p": 8, "the rest": 8}, "states_at_the_fermi_level_per_eV_per_atom_of_its_element": {"Sc 3d": 1.32, "Hf 5d": 1.17, "Al 3p": 0.18}}, "structure": {"cell": {"a": 7.681, "c": 3.407}, "sites": [["Sc", "2a", 0, 0, 0], ["Hf", "4h", 0.1757, 0.6757, 0.5], ["Al", "4g", 0.379, 0.879, 0]], "relaxed_in": "r²SCAN", "starting_structure": "a calculated one from the Alexandria database"}, "ground_state": {"method": "r²SCAN", "program": "our DFT code", "energy_above_hull_meV_per_atom": 85, "magnetic_order": "ferromagnetic", "kind_of_order_is_decided_in_this_method": false}, "notes_on_the_results": {"notes": ["Within 1.5 eV of the Fermi level the density of states, per eV and atom and averaged over about 0.1 eV, is highest (1.17) at −1.15 eV. It stays above half of that from −1.88 to +0.83 eV, which reaches beyond those 1.5 eV. Within 1.5 eV of the Fermi level it is lowest (0.43) at +1.35 eV.", "The remaining notes are on the crystal's structure and ground state.", "The magnetic order is undecided, since a rougher run with opposed spins, which are slight within the atomic spheres, ended near or below parallel spins and wasn't followed up. DFT often gives a metal weak moments that the real one lacks, so this one's may not be real."]}, "run_times": {"this_property": ["Our DFT code, r²SCAN single point with density of states, 2 runs (10 atoms, 1,539-point k-mesh for the density of states, spin-polarised): 38 s (250 k-points) and 56 s (784 k-points) on 16 vCPUs (AMD EPYC)."]}}